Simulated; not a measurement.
{"formula": "Tl4CrI6", "space_group": "Cccm", "property": "electric field gradients and quadrupole couplings", "method": {"name": "r²SCAN+U+rVV10 (U = 1 eV on Cr)", "program": "dft", "known_error": "In our tests on 74 crystals, none a known magnet or with a U, 83 quadrupole couplings lay typically 10% from the measured ones, but small ones can be far off, and in four salts with nearly degenerate d orbitals Fe's Mössbauer splittings were mostly 1.6 to 3 times too large."}, "notes": ["The gradients are for atoms at rest. Vzz is the tensor's principal value of largest size. A coupling is the size of eQVzz/h, for the isotope's tabulated quadrupole moment Q (Stone, IAEA, INDC(NDS)-0833, 2021). A site's number counts its element's sites in the structure's order.", "Spin–orbit coupling is left out, which can move the gradients at and beside Tl and I. In our tests it moved some heavy elements' by next to nothing, and Bi's in Bi₂Se₃ by over half.", "We haven't compared a gradient at Tl1 and Tl2 with measurement, so the known error doesn't cover it.", "The gradients are those of the magnetic state, whose order, uneven filling of the orbitals or slight distortion can give a site a gradient or an asymmetry that the structure's symmetry forbids. Where it makes a site's atoms differ, the largest is given. An NQR line leaves out the hyperfine field of that order, which would split it.", "The remaining notes are on the crystal's structure and ground state.", "In our tests on five chlorides and bromides, the gap in r²SCAN with a U was up to 1.5 eV too narrow.", "r²SCAN+U+rVV10 can choose the wrong magnetic order, or give one to a crystal that really has none."], "caution": "Some of these results are doubtful; see the notes after them.", "values": {"sites": {"Tl1": {"Vzz_1e21_V_per_m2": 4.63, "asymmetry": 0.55}, "Tl2": {"Vzz_1e21_V_per_m2": -3.63, "asymmetry": 0.34}, "Cr": {"Vzz_1e21_V_per_m2": -5.43, "asymmetry": 0.22, "isotope": "53Cr", "quadrupole_coupling_size_MHz": 19.7, "highest_NQR_line_MHz": 9.92}, "I1": {"Vzz_1e21_V_per_m2": 16.1, "asymmetry": 0.27, "Vzz_axis": "along c (towards a neighbouring Cr)", "isotope": "127I", "quadrupole_coupling_size_MHz": 267, "highest_NQR_line_MHz": 79.1}, "I2": {"Vzz_1e21_V_per_m2": 15.5, "asymmetry": 0.18, "Vzz_axis": "towards a neighbouring Cr", "isotope": "127I", "quadrupole_coupling_size_MHz": 258, "highest_NQR_line_MHz": 77.0}, "I3": {"Vzz_1e21_V_per_m2": -5.92, "asymmetry": 0.84, "Vzz_axis": "at 35° to its shortest bond (to Cr)", "isotope": "127I", "quadrupole_coupling_size_MHz": 98.5, "highest_NQR_line_MHz": 26.7}}}, "structure": {"cell": {"a": 12.61, "b": 13.066, "c": 9.657}, "sites": [["Tl", "8g", 0.1475, 0, 0.25], ["Tl", "8h", 0, 0.3609, 0.25], ["Cr", "4e", 0.25, 0.25, 0], ["I", "8k", 0.25, 0.25, 0.2844], ["I", "8l", 0.0375, 0.1741, 0], ["I", "8l", 0.1651, 0.4836, 0]], "relaxed_in": "r²SCAN+U+rVV10 (U = 1 eV on Cr)", "starting_structure": "a measured one from the Crystallography Open Database"}, "ground_state": {"method": "r²SCAN+U+rVV10", "program": "dft", "energy_above_hull_meV_per_atom": 0, "magnetic_order": "antiferromagnetic"}, "notes_on_the_results": {"notes": ["By Löwdin's projections, I1's p orbital along the axis of Vzz holds 1.72 electrons, and the two across it 1.77 each on average; I2's p orbital along the axis of Vzz holds 1.73 electrons, and the two across it 1.77 each on average; I3's p orbital along the axis of Vzz holds 1.82 electrons, and the two across it 1.73 each on average. These counts move charge from anions to cations, so they compare only between sites with like neighbours, and to about 0.03 electron. In our tests an imbalance of under 0.2 electron followed the gradient poorly.", "Where the asymmetry is near 1, Vzz's sign and axis say little.", "The remaining notes are on the crystal's structure and ground state.", "The spins lie 7.9 Å or more apart and hardly couple, so they would be paramagnetic at all but the lowest temperatures.", "The electrons with a U may settle in several states, and this is the lowest that a search found in this cell."]}, "run_times": {"this_property": ["r²SCAN+U+rVV10 single point with electric field gradients (44 atoms, 32 k-points, spin-polarised): 14 min on 16 vCPUs (AMD EPYC).", "r²SCAN+U+rVV10 single point (44 atoms, 32 k-points, spin-polarised): 5.2 min on 32 vCPUs (AMD EPYC).", "Together these used 6.5 vCPU-hours."]}}